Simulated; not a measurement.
{"formula": "In4As3P", "space_group": "Pmm2", "property": "point defect", "of": {"defect": "P vacancy"}, "method": {"name": "DD-RSH-CAM supercell at one k-point, with the atoms held where r²SCAN+rVV10 left them after a search in PBEsol, and corrected for its size", "program": "VASP 6.6.1, with our DFT code for the band gap and the permittivities, and pydefect 0.10.1 for the correction", "known_error": "Seven anion vacancies' levels were 0.2 eV from measured ones on average."}, "notes": ["Those differ slightly, which adds to the error of any difference between the runs, and can by itself fail a check."], "caution": "Some of these results are doubtful; see the notes after them.", "structure": {"cell": {"a": 4.264, "b": 8.531, "c": 6.032}, "sites": [["In", "1a", 0, 0, 0], ["In", "1b", 0, 0.5, 0.0151], ["In", "2h", 0.5, 0.2559, 0.4998], ["As", "1c", 0.5, 0, 0.2544], ["As", "2g", 0, 0.2536, 0.7538], ["P", "1d", 0.5, 0.5, 0.2532]], "relaxed_in": "r²SCAN+rVV10", "starting_structure": "a calculated one from the Materials Project"}, "values": {"host_band_gap_eV": 0.7, "stable_charges": [3, 1, -1], "further_charges_may_be_stable": true, "transition_levels": [{"charges": "+3/+1", "above_valence_band_eV": 0.14, "below_conduction_band_eV": 0.56}, {"charges": "+1/-1", "above_valence_band_eV": 0.63, "below_conduction_band_eV": 0.07}]}, "ground_state": {"method": "r²SCAN+rVV10", "program": "our DFT code", "energy_above_hull_meV_per_atom": 2, "magnetic_order": "none"}, "notes_on_the_results": {"notes": ["Charges from +3 to −3 were calculated, in a supercell of 48 atoms whose images lie 10.4 Å apart. There, at one mean-value k-point, away from Γ, VASP relaxed 21 defect structures with PBEsol, and then, with r²SCAN+rVV10, the best at each charge that the defect held. A relaxation stops, often at its first step in the second functional, once it is predicted to gain under 4 meV more in the first or 8 meV in the second, and that gain is counted. One that runs out of steps may have up to 50 meV left. The size correction (after Kumagai and Oba) uses a static permittivity of 13.7 to 14.4 by axis, from our DFT code's perturbation theory with r²SCAN. That functional gives this crystal a direct gap of only 0.36 eV, so the permittivity is a rough one, from a coarse k-mesh that avoids the points of high symmetry.", "VASP then ran DD-RSH-CAM on five of the defect's structures and on the perfect cell, with the atoms held. Those are the states that were stable in r²SCAN or might become so, and the hybrid hasn't tested any other charge. The valence-band top is the perfect cell's highest level, moved by r²SCAN's step from its k-point to the true top, and the gap of 0.7 eV is DD-RSH-CAM's by our DFT code. DD-RSH-CAM's share of exact exchange falls from 100% at short range to 8% at long range, which is the inverse of the crystal's electronic permittivity, and is half way between at 0.4 Å.", "As the Fermi level rises through the gap, the defect's charge goes from +3 to +1, then −1. (+3/+1) lies 0.14 eV above the valence-band top and 0.56 eV below the conduction-band bottom. It takes more than one electron at once (negative U), and there the charge +2 lies 0.22 eV higher. (+1/−1) lies 0.63 eV above the valence-band top and 0.07 eV below the conduction-band bottom. It takes more than one electron at once, but there the charge 0 lies 0.06 eV higher by a hydrogen-like estimate, so near that a negative U isn't shown.", "Counting from the valence-band top, the study from r²SCAN+rVV10's energies, in HSE06's gap of 0.6 eV, has (+1/−1) at 0.45 eV. That puts (+1/−1) 0.18 eV below HSE06's conduction-band bottom.", "At a charge of +3, its 4 nearest In (at first 2.56 Å away) move about 0.55 Å outwards. At a charge of +1, its 4 nearest In (at first 2.56 Å away) move by up to 0.4 Å outwards and 0.5 Å inwards. At a charge of −1, its 4 nearest In (at first 2.56 Å away) move about 0.35 Å inwards.", "That near the valence-band top, and at so high a charge, (+3/+1) may not lie in the gap at all, given the error of the correction for the cell's size.", "The level (+1/−1) lies so near the conduction-band bottom that the charge −1 may not be stable.", "The remaining notes are on the crystal's structure and ground state.", "In r²SCAN+rVV10, a gap as narrow as this crystal's is often half the real one, or less."]}, "run_times": {"this_property": ["Our DFT code, r²SCAN DFPT permittivity and Born charges with their ground state (8 atoms, 180 k-points, further k-points of its own for the field's response): 1.7 min on 16 vCPUs (Intel Xeon).", "Our DFT code, RPA@r²SCAN dielectric matrix at one q-point with its ground state (8 atoms, 4 k-points, 915 empty bands, 150 eV screening cutoff): 20 s on 16 vCPUs (AMD EPYC).", "Our DFT code, DD-RSH-CAM single point (8 atoms, 108 k-points): 68 s on 16 vCPUs (AMD EPYC).", "Our DFT code, DD-RSH-CAM's screened stand-in single point with band energies (8 atoms, 108 k-points, bands at 3 k-points): 2.6 min on 16 vCPUs (AMD EPYC).", "Our DFT code, r²SCAN single point, 2 runs (8 atoms): 10 s (54 k-points) and 20 s (180 k-points) on 4 vCPUs (AMD EPYC).", "Our DFT code, r²SCAN single point with band energies (8 atoms, 108 k-points, bands at 135 k-points): 10 s on 16 vCPUs (AMD EPYC).", "Our DFT code, r²SCAN single point with band energies, 3 runs (8 atoms, 108 k-points): from 10 s (bands at 4 k-points) to 14 s (bands at 17 k-points) on 4 vCPUs (AMD EPYC), summing to 35 s.", "Our DFT code, HSE06 single point with band energies (8 atoms, 108 k-points, bands at 3 k-points): 2.3 min on 16 vCPUs (AMD EPYC).", "Our DFT code, r²SCAN DFPT permittivity and Born charges with their ground state (8 atoms, 54 k-points): 87 s on 16 vCPUs (AMD EPYC).", "Our DFT code, r²SCAN DFPT Γ-point phonons with their ground state (8 atoms, 54 k-points): 7.7 min on 16 vCPUs (AMD EPYC).", "pydefect, finite-size charge corrections, 28 runs: 2 to 3 s each on 4 vCPUs, summing to 68 s.", "Its runs, timed or not, include those on the perfect crystal, and the semilocal search for the defect's structures."]}}